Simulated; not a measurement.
{"formula": "Fe3Al", "space_group": "Fm-3m", "property": "the elastic constants, and the bulk, shear and Young's moduli, in HSE06+D3", "method": {"name": "small strains in HSE06, starting from the crystal as relaxed in HSE06+D3", "program": "dft", "run_in": "HSE06+D3", "in_general": "The crystal is relaxed in HSE06, with D3 dispersion if its ground state is in HSE06+D3 or has layers, chains or molecules, and strained slightly along each independent direction, in its magnetic order. Each cell's atoms are relaxed on a coarse k-mesh, and r²SCAN's change of stress on a fine one corrects for that, except in magnetic, correlated or nearly gapless insulators. The moduli are Hill's means at 0 K. The DFT code relaxes the crystal and each strained cell's atoms, and gives the stresses. Our own scripts combine them and fit the constants.", "caveats": ["Those differ slightly, which adds to the error of any difference between the runs, and can by itself fail a check."]}, "caution": "Some of these results are doubtful; see the notes after them.", "values": {"bulk_modulus_in_HSE06+D3_in_GPa": null, "shear_modulus_in_HSE06+D3_in_GPa": null, "Young's_modulus_in_HSE06+D3_in_GPa": null}, "structure": {"cell": {"a": 5.807}, "sites": [["Fe", "4a", 0, 0, 0], ["Fe", "8c", 0.25, 0.25, 0.25], ["Al", "4b", 0.5, 0.5, 0.5]], "relaxed_in": "HSE06+D3", "starting_structure": "a calculated one from the Materials Project"}, "notes_on_the_results": {"notes": ["There are no reliable elastic constants in HSE06+D3. A strained cell lies 6.2 meV per atom lower than it would if its stress were linear in the strain, so the stresses give no reliable elastic constants. That can happen where a strain lets an open shell's orbitals or spins settle into another state, or where the crystal is near an instability.", "A linear fit to the stresses all the same gives, in GPa, C₁₁ = −77.6, C₁₂ = 269, C₄₄ = 50.7 (atoms relaxed under strains of about 2%). By those the crystal would be mechanically unstable. These numbers may be far off, and don't count as results."]}, "run_times": {"this_calculation": ["r²SCAN+rVV10 relaxation in a fixed cell for the elastic constants, 3 runs (4 atoms, 18×18×18 k-mesh, spin-polarised): from 9 s (1 step) to 95 s (3 steps) on 16 vCPUs (AMD EPYC), summing to 3.2 min.", "HSE06+D3 relaxation in a fixed cell for the elastic constants, 3 runs (4 atoms, 432 k-points, spin-polarised): from 25 s (1 step) to 3.9 min (3 steps) on 16 vCPUs, summing to 6.8 min.", "r²SCAN+rVV10 single point for the elastic constants, 5 runs (4 atoms, spin-polarised): from 3 s (432 k-points) to 6 s (9×9×9 k-mesh) on 4 vCPUs (AMD EPYC), summing to 22 s.", "r²SCAN+rVV10 single point for the elastic constants (4 atoms, 18×18×18 k-mesh, spin-polarised): 14 s on 4 vCPUs (AMD EPYC).", "r²SCAN+rVV10 single point for the elastic constants, 2 runs (4 atoms, 18×18×18 k-mesh, spin-polarised): 31 to 54 s each on 16 vCPUs.", "HSE06+D3 single point for the elastic constants, 2 runs (4 atoms, 9×9×9 k-mesh, spin-polarised): 2.9 to 4.4 min each on 16 vCPUs.", "Together these used 5.0 vCPU-hours."]}}